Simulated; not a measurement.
{"formula": "Y4Te2SeS4", "space_group": "C2/m", "property": "infrared spectrum", "method": {"name": "r²SCAN+rVV10, from the harmonic vibrations at Γ and the Born charges, with the response to a field in r²SCAN", "program": "dft", "known_error": "In our tests of r²SCAN on 200 measured infrared and Raman lines of 41 crystals, half of the frequencies were within 1.6% and nine in ten within 7%, soft ones worst, but no intensity was compared with a measurement."}, "notes": ["By symmetry, the optical modes are 7Ag + 8Bg, seen in Raman spectra alone; and 6Au + 9Bu, seen in infrared spectra alone.", "Only a few kinds of bond are examined in naming a mode's motion, so it may also stretch others.", "The lines are at their harmonic, transverse frequencies. Stability away from Γ wasn't calculated. Intensities are areas, averaged over directions and for a mole of the formula as it's written. A relative one has the largest as 100, and is null where symmetry forbids the line. Brackets give the direction of the field that is absorbed. Only the main shares of the kinetic energy are given.", "The values leave out spin–orbit coupling.", "The remaining notes are on the crystal's structure and ground state.", "The gap in r²SCAN+rVV10 is typically 20 to 30% too narrow, by our tests."], "structure": {"cell": {"a": 6.665, "b": 13.548, "c": 6.665, "beta": 104.45}, "sites": [["Y", "8j", 0.2492, 0.3429, 0.7493], ["Te", "4i", 0.3673, 0, 0.6321], ["Se", "2a", 0, 0, 0], ["S", "4g", 0, 0.2868, 0], ["S", "4h", 0, 0.2128, 0.5]], "relaxed_in": "r²SCAN+rVV10", "starting_structure": "a calculated one, made by putting other elements into a structure from the Materials Project or the Crystallography Open Database and relaxing it with the learned potential PET-OMat"}, "values": {"infrared_active_lines": 15, "strongest_line_cm-1": 254, "its_intensity_km_per_mol": 1652, "total_intensity_km_per_mol": 4882, "highest_polar_longitudinal_frequency_cm-1": 325, "lines": [{"frequency_cm-1": 44, "symmetry": "Bu (⊥ b)", "relative_intensity": 4, "raman_active": false, "kinetic_energy": "Se 86%"}, {"frequency_cm-1": 73, "symmetry": "Ag", "relative_intensity": null, "raman_active": true, "kinetic_energy": "Te 99%"}, {"frequency_cm-1": 81, "symmetry": "Bg", "relative_intensity": null, "raman_active": true, "kinetic_energy": "Te 95%"}, {"frequency_cm-1": 85, "symmetry": "Bu (⊥ b)", "relative_intensity": 0, "raman_active": false, "kinetic_energy": "Te 53%, Y 30%"}, {"frequency_cm-1": 90, "symmetry": "Bu (⊥ b)", "relative_intensity": 6, "raman_active": false, "kinetic_energy": "Te 61%, Y 31%"}, {"frequency_cm-1": 102, "symmetry": "Bg", "relative_intensity": null, "raman_active": true, "kinetic_energy": "Y 90%"}, {"frequency_cm-1": 107, "symmetry": "Au (∥ b)", "relative_intensity": 2, "raman_active": false, "kinetic_energy": "Te 52%, Y 32%"}, {"frequency_cm-1": 107, "symmetry": "Bu (⊥ b)", "relative_intensity": 9, "raman_active": false, "kinetic_energy": "Y 67%, Se 18%"}, {"frequency_cm-1": 109, "symmetry": "Bg", "relative_intensity": null, "raman_active": true, "kinetic_energy": "Y 90%"}, {"frequency_cm-1": 113, "symmetry": "Au (∥ b)", "relative_intensity": 2, "raman_active": false, "kinetic_energy": "Y 71%"}, {"frequency_cm-1": 116, "symmetry": "Bg", "relative_intensity": null, "raman_active": true, "kinetic_energy": "Y 90%"}, {"frequency_cm-1": 129, "symmetry": "Ag", "relative_intensity": null, "raman_active": true, "kinetic_energy": "Y 85%"}, {"frequency_cm-1": 150, "symmetry": "Bu (⊥ b)", "relative_intensity": 8, "raman_active": false, "kinetic_energy": "Se 70%, Y 25%"}, {"frequency_cm-1": 159, "symmetry": "Au (∥ b)", "relative_intensity": 22, "raman_active": false, "kinetic_energy": "Se 75%, Y 22%"}, {"frequency_cm-1": 174, "symmetry": "Ag", "relative_intensity": null, "raman_active": true, "kinetic_energy": "Y 63%, S 20%, Te 17%"}, {"frequency_cm-1": 181, "symmetry": "Au (∥ b)", "relative_intensity": 0, "raman_active": false, "kinetic_energy": "Y 92%"}, {"frequency_cm-1": 187, "symmetry": "Ag", "relative_intensity": null, "raman_active": true, "kinetic_energy": "Y 65%, Te 25%"}, {"frequency_cm-1": 205, "symmetry": "Ag", "relative_intensity": null, "raman_active": true, "kinetic_energy": "Te 55%, Y 30%, S 15%", "motion": "stretches Te–Te"}, {"frequency_cm-1": 220, "symmetry": "Bu (⊥ b)", "relative_intensity": 18, "raman_active": false, "kinetic_energy": "S 89%", "motion": "stretches Y–S"}, {"frequency_cm-1": 223, "symmetry": "Bg", "relative_intensity": null, "raman_active": true, "kinetic_energy": "S 95%", "motion": "stretches Y–S"}, {"frequency_cm-1": 229, "symmetry": "Bu (⊥ b)", "relative_intensity": 67, "raman_active": false, "kinetic_energy": "S 81%, Y 19%", "motion": "stretches Y–S"}, {"frequency_cm-1": 238, "symmetry": "Au (∥ b)", "relative_intensity": 0, "raman_active": false, "kinetic_energy": "S 76%, Y 23%", "motion": "stretches Y–S"}, {"frequency_cm-1": 239, "symmetry": "Ag", "relative_intensity": null, "raman_active": true, "kinetic_energy": "S 71%, Y 28%", "motion": "stretches Y–S"}, {"frequency_cm-1": 248, "symmetry": "Ag", "relative_intensity": null, "raman_active": true, "kinetic_energy": "S 69%, Y 29%", "motion": "stretches Y–S"}, {"frequency_cm-1": 254, "symmetry": "Bu (⊥ b)", "relative_intensity": 100, "raman_active": false, "kinetic_energy": "S 73%, Y 27%", "motion": "stretches Y–S"}, {"frequency_cm-1": 259, "symmetry": "Bg", "relative_intensity": null, "raman_active": true, "kinetic_energy": "S 90%", "motion": "stretches Y–S"}, {"frequency_cm-1": 262, "symmetry": "Au (∥ b)", "relative_intensity": 56, "raman_active": false, "kinetic_energy": "S 81%, Y 16%", "motion": "stretches Y–S"}, {"frequency_cm-1": 317, "symmetry": "Bg", "relative_intensity": null, "raman_active": true, "kinetic_energy": "S 94%", "motion": "stretches Y–S"}, {"frequency_cm-1": 321, "symmetry": "Bu (⊥ b)", "relative_intensity": 0, "raman_active": false, "kinetic_energy": "S 96%", "motion": "stretches Y–S"}, {"frequency_cm-1": 324, "symmetry": "Bg", "relative_intensity": null, "raman_active": true, "kinetic_energy": "S 96%", "motion": "stretches Y–S"}]}, "ground_state": {"method": "r²SCAN+rVV10", "program": "dft", "energy_above_hull_meV_per_atom": 11, "magnetic_order": "none"}, "notes_on_the_results": {"notes": ["The Born charges, as means over directions and each element's atoms, are 3.80 for Y, −0.92 for Te, −2.90 for Se and −2.62 for S. A line's dipole needn't follow from the mean Born charges, since their principal values run from −1.69 to 0.38 for Te and from −3.58 to −2.13 for Se."]}, "run_times": {"this_property": ["r²SCAN+rVV10 finite-difference Γ-point phonons with their ground state (11 atoms, 60 k-points): 63 s on 16 vCPUs (AMD EPYC).", "r²SCAN DFPT permittivity and Born charges with their ground state (11 atoms, 60 k-points, 6×6×6 k-mesh for the density and further k-points of its own for the field's response): 73 s on 16 vCPUs (AMD EPYC).", "Together these used 36 vCPU-minutes."]}}